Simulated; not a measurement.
{"formula": "La2CuAl2", "space_group": "C2/m", "property": "orbital make-up of the electronic states", "method": {"name": "r²SCAN, with Löwdin's projections of the states", "program": "our DFT code", "known_error": "In our tests on 61 crystals, our DFT code and VASP agreed within 0.05 eV on a centre and 1 point on a share nine times in ten, but another choice of orbitals often changes a share by 10 to 60% of itself, and typically moves a centre by 0.1 eV, or by 0.3 for an early metal's d and 0.7 for a metal's p."}, "notes": ["Our DFT code projects the states on free atoms' orbitals, made orthogonal by Löwdin's method, and our own script averages over energy, so counts and shares are approximate.", "A shell's centre is the mean energy of the middle 80% of its filled states, over all its element's atoms, and its marks are the means around their 10% and 90% points. Its count includes its share of the bonds, so a formally empty shell has one too.", "Energies are from the Fermi level, and states are counted down to −12 eV, or −17 for La 5d and Al 3p. A shell may have gaps between its marks, so its centre is a mean and needn't be a level. Weight in a distant band can pull a mark far out, and the centre too.", "Densities of states are of both spins, and are converged to about 5%, except beside narrow peaks and in dips. Those at the Fermi level are averaged over about 0.1 eV, so beside a steep edge they take in its tail.", "The rest of the states lies in shells that aren't named, such as most elements' outer s, or in no orbital, as between the atoms. Most metals' empty p shells aren't projected on, so their neighbours' counts and shares take in part of that weight.", "The d shell of La is wide enough to take in part of the neighbours' states, so its weight in the filled states and at the Fermi level can be too high.", "The f shell of La is empty in the free atom, so its count is mixed in from other states, and its weight in the filled states and at the Fermi level depends much on the projection."], "values": {"filled_shells": {"La 5d": {"electrons_per_atom": 2.3, "centre_eV": -1.7, "lower_mark_eV": -5.0, "upper_mark_eV": -0.3}, "La 4f": {"electrons_per_atom": 0.1, "centre_eV": -1.19, "lower_mark_eV": -3.7, "upper_mark_eV": -0.2}, "Cu 3d": {"electrons_per_atom": 9.7, "centre_eV": -3.16, "lower_mark_eV": -3.6, "upper_mark_eV": -2.6}, "Al 3p": {"electrons_per_atom": 2.2, "centre_eV": -1.88, "lower_mark_eV": -4.9, "upper_mark_eV": -0.4}}, "states_at_the_fermi_level_per_eV_per_atom": 0.72, "mean_states_per_eV_per_atom_in_ranges_from_the_fermi_level": {"−1.5 to 0 eV": 0.78, "−0.3 to 0 eV": 0.65, "0 to 0.3 eV": 0.64, "0 to 1.5 eV": 0.73}, "shares_at_the_fermi_level_percent": {"La 5d": 52, "Al 3p": 29, "La 4f": 6, "Cu 3d": 3, "the rest": 9}, "states_at_the_fermi_level_per_eV_per_atom_of_its_element": {"La 5d": 0.94, "La 4f": 0.11, "Cu 3d": 0.12, "Al 3p": 0.53}}, "structure": {"cell": {"a": 10.675, "b": 4.7, "c": 10.303, "beta": 112.85}, "sites": [["La", "4i", 0.0826, 0, 0.3792], ["La", "4i", 0.3294, 0, 0.8159], ["Cu", "4i", 0.3595, 0, 0.137], ["Al", "4i", 0.1033, 0, 0.9539], ["Al", "4i", 0.3848, 0, 0.3876]], "relaxed_in": "r²SCAN", "starting_structure": "a calculated one from the Alexandria database"}, "ground_state": {"method": "r²SCAN", "program": "our DFT code", "energy_above_hull_meV_per_atom": 49, "magnetic_order": "none"}, "notes_on_the_results": {"notes": ["Within 1.5 eV of the Fermi level the density of states, per eV and atom and averaged over about 0.1 eV, is highest (1.06) at +1.40 eV. Within 1.5 eV of the Fermi level it is lowest (0.48) at +0.55 eV."]}, "run_times": {"this_property": ["Our DFT code, r²SCAN single point with density of states (10 atoms, 9×9×9 k-mesh, 16×16×16 k-mesh for the density of states): 86 s on 16 vCPUs (AMD EPYC)."]}}